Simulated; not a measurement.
{"reaction": "BCl2(NHMe) → BCl2 + NHMe", "what": "Loss of NHMe from dichloro(methylamino)borane as a radical, in the gas", "ligands": {"NHMe": "methylamido"}, "about": "Each species is calculated as one uncharged molecule in vacuum, in its lowest form found, whatever its form in a real solid, liquid or vapour. Molecules are chosen to fill series, and some have never been made.", "series": ["Loss of NHMe from MCl2(NHMe) as a radical, in the gas", "Loss of X from BCl2X as a radical, in the gas", "Loss of NHMe from B(NHMe)Z2 as a radical, in the gas"], "method": {"program": "The DFT code, in Gaussian basis sets, with all electrons and scalar relativity (X2C).", "structures": "Shapes, conformers and spins were searched with the learned potential OrbMol-v2. The lowest few of each spin were then relaxed in PBE0-D3(BJ), which also gave the harmonic vibrations. That used x2c-TZVPPall on C and H, and the energies' basis on other atoms.", "energies": "Single points on those structures, each with a search for lower electronic states, in x2c-TZVPPall (quadruple zeta from K on) with added diffuse functions, and with no counterpoise correction. Open shells are unrestricted, and so is a singlet where that lowers it. Each species has the spin that is lowest in ωB97M-V, which is the main method. ωB97M(2) is a double hybrid.", "CCSD(T)": "On restricted Hartree–Fock orbitals, in x2c-TZVPPall, plus MP2's change on going to x2c-QZVPPall with added diffuse functions. Hf to Hg instead have cc-pwCVTZ-PP and cc-pwCVQZ-PP, with core potentials. The valence is correlated, with any shells just under it, and the rest is frozen. It isn't extrapolated to a complete basis.", "thermal_terms": "An ideal gas at 1 bar, of rigid rotors with PBE0-D3(BJ)'s unscaled harmonic vibrations. The entropy of modes under about 100 cm⁻¹ is damped by Grimme's formula. Only one conformer counts, so entropies and free energies of floppy molecules are rough. All the methods share these terms, and the spin–orbit shift.", "charges_and_bond_orders": "Intrinsic charges and spin populations come from the DFT code's own form of intrinsic atomic orbitals, and bond orders are Wiberg–Mayer indices in similar orbitals.", "spin_orbit_coupling": "Only degenerate radicals' first-order lowering is counted, from their PBE0 orbitals, or for a free atom from the DFT code's built-in PBE atom."}, "check_against_measurements": "This reaction counts as unchecked, as the check had too few cases like it. On 36 measured main-group bond enthalpies (nearly all to H, halogens or alkyls, and none of them to Ga or In), ωB97M-V is off by a mean of 10 kJ/mol (3.1%), and passes the marks that were set beforehand.", "check_of_the_search": "Of 139 random reactions that were searched again, with 2.5 times the effort and other random starts, 0 of 263 species and 2 of 32 saddles came out over 4 kJ/mol lower. The largest fall in a barrier was 41 kJ/mol (13%). The reaction enthalpies moved by a mean of 0.1 kJ/mol (0.04%). That leaves out 1 whose repeat hadn't ended.", "products_less_reactants": {"enthalpy_at_298_K_kJ_per_mol": {"ωB97M-V": 553.1, "PBE0-D3(BJ)": 531.2, "r²SCAN-D4": 510.1, "ωB97M(2)": 553.6, "CCSD(T)": 544.3}, "agreement": "The 5 values agree on its sign. They span 44 kJ/mol, or 8% of ωB97M-V's.", "its_parts_kJ_per_mol": {"ωB97M-V electronic energy": 572.5, "spin–orbit shift": 0.0, "PBE0-D3(BJ) zero-point energy": -23.7, "heating to 298 K": 4.3}, "PBE0-D3(BJ)_entropy_at_298_K_J_per_mol_K": 181, "ωB97M-V_Gibbs_energy_at_1_bar_kJ_per_mol": {"298 K": 499, "500 K": 462, "700 K": 426}, "D3(BJ)_dispersion's_part_of_PBE0's_value_kJ_per_mol": 7.8}, "the_broken_bond_in_PBE0-D3(BJ)": {"ligand": "NHMe", "distances_Å": {"B–N": 1.383}, "bond_order": 1.33, "relaxed_force_constant_N_per_m": 687, "ligand's_intrinsic_charge_e": 0.0, "ligand's_Bader_charge_e": -0.68, "electronic_energy_to_part_the_unrelaxed_fragments_kJ_per_mol": 562, "their_relaxation_afterwards_kJ_per_mol": {"the rest": -7, "the ligand": -6}}, "ceilings_on_the_rate": {"method": "A rough ceiling, as no path was searched: the equilibrium constant, times the rate at which the two products would rejoin if every collision of hard spheres 5 Å across did so, and at most kT/h. A barrier to rejoining, a change of spin or the need to line up makes the real rate lower, perhaps by powers of ten. It's the forward rate alone, in the high-pressure limit, so a small molecule at a reactor's pressure can be far slower, and a surface far faster. The rates aren't checked against measurements, and an error of 10 kJ/mol changes one 8-fold at 300 °C. The methods share their entropies, whose error can be tenfold too, and isn't in the spread.", "200 °C": {"log10_of_the_rate_per_s": {"ωB97M-V": -41.7, "PBE0-D3(BJ)": -39.2, "r²SCAN-D4": -36.9, "ωB97M(2)": -41.7, "CCSD(T)": -40.7}, "spread_across_methods_in_powers_of_ten": 4.8, "in_ωB97M-V": {"set_by": "the products' parting", "ΔH_kJ_per_mol": 553, "log10_of_the_prefactor_of_exp(−ΔH/RT)_per_s": 19.4}}, "300 °C": {"log10_of_the_rate_per_s": {"ωB97M-V": -31.0, "PBE0-D3(BJ)": -29.0, "r²SCAN-D4": -27.1, "ωB97M(2)": -31.1, "CCSD(T)": -30.2}, "spread_across_methods_in_powers_of_ten": 4.0, "in_ωB97M-V": {"set_by": "the products' parting", "ΔH_kJ_per_mol": 552, "log10_of_the_prefactor_of_exp(−ΔH/RT)_per_s": 19.3}}, "400 °C": {"log10_of_the_rate_per_s": {"ωB97M-V": -23.6, "PBE0-D3(BJ)": -21.9, "r²SCAN-D4": -20.2, "ωB97M(2)": -23.6, "CCSD(T)": -22.9}, "spread_across_methods_in_powers_of_ten": 3.4, "in_ωB97M-V": {"set_by": "the products' parting", "ΔH_kJ_per_mol": 552, "log10_of_the_prefactor_of_exp(−ΔH/RT)_per_s": 19.2}}}, "species": [{"species": "BCl2(NHMe)", "name": "dichloro(methylamino)borane", "formula": "CH4BCl2N", "spin": "singlet", "starts_relaxed": {"by the learned potential": 24, "by DFT, until clearly higher": 1}, "in_PBE0-D3(BJ)": {"bonds_to_the_centre": [{"ligand": "Cl", "count": 2, "distances_Å": {"B–Cl": 1.762}, "bond_order": 1.11, "relaxed_force_constant_N_per_m": 332, "ligand's_intrinsic_charge_e": -0.12}, {"ligand": "NHMe", "count": 1, "distances_Å": {"B–N": 1.383}, "bond_order": 1.33, "relaxed_force_constant_N_per_m": 687, "ligand's_intrinsic_charge_e": 0.0}], "angles_degrees": {"Cl–B–Cl": [119], "Cl–B–N": [119, 122]}, "centre's_charge_e": {"intrinsic": 0.24, "Bader": 2.13}, "dipole_moment_D": 3.02, "highest_filled_level_eV": -7.96, "orbital_gap_eV": 7.62, "zero_point_energy_kJ_per_mol": 164.2, "entropy_at_298_K_J_per_mol_K": 334, "strongest_harmonic_infrared_bands_[cm⁻¹,km/mol]": [[645, 81], [938, 254], [1158, 84], [1331, 92], [1568, 218]], "atoms_Å": "B 0.000 0.000 0.000; Cl 0.607 -1.648 0.145; Cl -1.576 0.389 0.696; C 2.015 0.888 -1.276; N 0.721 0.991 -0.641; H 2.737 1.561 -0.806; H 1.951 1.136 -2.338; H 2.384 -0.130 -1.183; H 0.300 1.905 -0.680"}}, {"species": "BCl2", "name": "boron dichloride", "formula": "BCl2", "spin": "doublet", "⟨S²⟩_in_ωB97M-V": 0.752, "starts_relaxed": {"by the learned potential": 8, "by DFT, until clearly higher": 3}, "in_PBE0-D3(BJ)": {"bonds_to_the_centre": [{"ligand": "Cl", "count": 2, "distances_Å": {"B–Cl": 1.719}, "bond_order": 1.35, "relaxed_force_constant_N_per_m": 373, "ligand's_intrinsic_charge_e": -0.01}], "angles_degrees": {"Cl–B–Cl": [125]}, "centre's_charge_e": {"intrinsic": 0.02, "Bader": 1.42}, "centre's_intrinsic_spin_population": 0.88, "dipole_moment_D": 0.28, "highest_filled_level_eV": -6.45, "orbital_gap_eV": 4.4, "zero_point_energy_kJ_per_mol": 11.9, "entropy_at_298_K_J_per_mol_K": 270, "strongest_harmonic_infrared_bands_[cm⁻¹,km/mol]": [[282, 1], [703, 19], [1008, 388]], "atoms_Å": "B 0.000 0.000 0.000; Cl -1.614 -0.338 0.486; Cl 0.955 -0.980 -1.041"}}, {"species": "NHMe", "name": "methylaminyl radical", "formula": "CH4N", "smiles": "C[NH]", "spin": "doublet", "⟨S²⟩_in_ωB97M-V": 0.754}], "run_times": ["search over shapes, conformers and spins, with the learned potential OrbMol-v2, 3 runs (3 to 9 atoms): 9 to 36 s each on 4 vCPUs (AMD EPYC, Intel Xeon).", "PBE0-D3(BJ) relaxations and vibrations, in the DFT code, 3 runs (3 to 9 atoms): 23 to 77 s each on 4 vCPUs (AMD EPYC, Intel Xeon).", "single points in four functionals, with PBE0's charges and bond orders, in the DFT code, 3 runs (3 to 9 atoms): 13 to 54 s each on 4 vCPUs (AMD EPYC).", "CCSD(T) in a triple-zeta basis, and MP2 in a quadruple-zeta one, in the DFT code (9 atoms): 40 s on 8 vCPUs (AMD EPYC).", "CCSD(T) in a triple-zeta basis, and MP2 in a quadruple-zeta one, in the DFT code, 2 runs (3 to 6 atoms): 8 to 11 s each on 4 vCPUs (AMD EPYC).", "PBE0-D3(BJ) single points of the two unrelaxed fragments, in the DFT code (3 atoms): 5 s on 4 vCPUs (AMD EPYC)."]}